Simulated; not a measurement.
{"formula": "SrCaPd5As2", "space_group": "P4/mmm", "property": "electric field gradients and quadrupole couplings", "method": {"name": "r²SCAN", "program": "dft", "known_error": "In our tests on 74 crystals, 83 quadrupole couplings of various elements lay typically 10% from the measured ones, and within 25% four times in five, though small ones can be far off."}, "notes": ["The gradients are for atoms at rest. Vzz is the tensor's principal value of largest size. A coupling is the size of eQVzz/h, for the isotope's tabulated quadrupole moment Q (Stone, IAEA, INDC(NDS)-0833, 2021). A site's number counts its element's sites in the structure's order."], "caution": "Some of these results are doubtful; see the notes after them.", "values": {"sites": {"Sr": {"Vzz_1e21_V_per_m2": -3.3, "asymmetry": 0.0, "isotope": "87Sr", "quadrupole_coupling_size_MHz": 24.4, "highest_NQR_line_MHz": 4.06}, "Ca": {"Vzz_1e21_V_per_m2": 0.78, "asymmetry": 0.0, "isotope": "43Ca", "quadrupole_coupling_size_MHz": 0.774, "highest_NQR_line_MHz": 0.166}, "Pd1": {"Vzz_1e21_V_per_m2": null}, "Pd2": {"Vzz_1e21_V_per_m2": null}, "As": {"Vzz_1e21_V_per_m2": 15.4, "asymmetry": 0.0, "Vzz_axis": "along c", "isotope": "75As", "quadrupole_coupling_size_MHz": 116, "highest_NQR_line_MHz": 57.9}}}, "structure": {"cell": {"a": 4.432, "c": 8.645}, "sites": [["Sr", "1a", 0, 0, 0], ["Ca", "1b", 0, 0, 0.5], ["Pd", "1d", 0.5, 0.5, 0.5], ["Pd", "4i", 0, 0.5, 0.283], ["As", "2h", 0.5, 0.5, 0.1613]], "relaxed_in": "r²SCAN", "starting_structure": "a calculated one from the Alexandria database"}, "ground_state": {"method": "r²SCAN", "program": "dft", "energy_above_hull_meV_per_atom": 44, "magnetic_order": "none"}, "notes_on_the_results": {"notes": ["In 10²¹ V/m², Vzz comes out as +0.01 (asymmetry 0.00) at Pd1 and −5.52 (asymmetry 0.33) at Pd2. That isn't given as a value, since it's what is left of large parts that cancel, on which our codes have disagreed.", "By Löwdin's projections, As's p orbital along the axis of Vzz holds 1.07 electrons, and the two across it 1.28 each on average. These counts move charge from anions to cations, so they compare only between sites with like neighbours, and to about 0.03 electron. In our tests such counts followed large changes of a gradient, but not always those of about 10%.", "At Sr and Ca, a coarser mesh of k-points may change the gradient by up to a quarter, or by 0.04 × 10²¹ V/m² where it is small."]}, "run_times": {"this_property": ["r²SCAN single point with electric field gradients (9 atoms, 2,366 k-points): 14 s on 16 vCPUs (AMD EPYC).", "r²SCAN single point with electric field gradients (9 atoms, 1,152 k-points): 39 s on 4 vCPUs (AMD EPYC).", "r²SCAN single point (9 atoms, 512 k-points): 23 s on 4 vCPUs (AMD EPYC).", "Together these used 7.9 vCPU-minutes."]}}